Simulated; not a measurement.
{"material": "bilayer SiAs", "family": "bilayers of layered halides, oxides and other crystals", "design": {"layer": "SiAs"}, "joint": "bilayer SiAs", "method": "Two layers in vacuum, at 0 K, with their atoms and lattice relaxed in r²SCAN+rVV10 (PAW, 500 eV, and 700 eV for the lattice). They are also pressed up to 1.2 Å closer and relaxed again, and the lower minimum is kept. Stiffnesses are those between the layers' centres of mass, with each plane of atoms free to move as a whole, and that for shear is the mean of two directions. The parted layers keep the joint's lattice. Where a crystal has two unlike gaps that alternate, only one is calculated. Band gaps are found on a k-mesh, where any spin–orbit shift is r²SCAN's, and any shift to HSE06 is interpolated from a mesh that may be coarser. Energies and forces have no spin–orbit coupling or dipole correction. No other stacking, magnetic order or charge-density wave is sought.", "check_against_measurements": {"summary": "The gap was compared with those of 43 bulk crystals (Crystallography Open Database), 36 of them with halogens outermost. On the 40 that gave a value it was 0.02 Å too wide on average, and 0.11 Å off in a change between two of them, against 1.0 Å for predicting none. Only three had gaps under 2 Å, which came out about 0.16 Å too narrow, and without them the error is 0.09 Å against 0.46. All but one had at most 8 atoms in a layer's cell, as only half of the list does. The comparison leaves out hydroxides, which are unchecked, and five layers with pnictogens outermost that had been compared earlier, one of which was 1.1 Å wider than its bulk crystal. The stiffnesses were compared with 13 crystals' each, nearly all from a bulk crystal's elastic constants or vibrations, which needn't be a bilayer's. A change in the shear stiffness was off by a factor of 2.3, against 2.7 for predicting none, and one in the normal stiffness by a factor of 2.6, which is no better than predicting none. Without that same pnictogen the factors are 1.5 and 1.9. The work of separation is unchecked.", "properties": {"gap between the layers": {"bar": "met", "least_change_taken_as_resolved": "0.35 Å"}}, "failed": {"normal stiffness": "an error in a change of 0.96 in the logarithm, against a bar of 0.25 and 0.88 for predicting no change"}}, "start": "The layers began as those of GeAs lie, with their elements replaced. Their gap began at 2.07 Å. Once relaxed, they were pressed 1.2 Å closer and relaxed again, which led to the same energy, within 0.002 J/m².", "spins": "The calculation has no spin polarisation.", "k_mesh": [15, 5], "values": {"normal_stiffness_GPa_per_nm": 32.8, "breathing_mode_per_cm": 26.5, "breathing_mode_share_of_rigid_motion": 0.99, "shear_stiffness_GPa_per_nm": 18.1, "shear_modes_per_cm": [17.0, 21.9], "gap_between_outermost_nuclei_angstrom": 2.296, "nearest_atoms": "As–As", "nearest_distance_angstrom": 3.73, "work_of_separation_J_per_m2": 0.253, "rigid_pull_angstrom_and_J_per_m2": [[-0.365, 0.029], [-0.185, 0.0066], [-0.005, 0.0], [0.175, 0.0045], [0.355, 0.0164], [0.535, 0.0325], [0.715, 0.0509], [0.895, 0.0698], [1.075, 0.0883]], "one_layer_as_it_lies_in_the_joint": {"method": "HSE06 plus r²SCAN's spin–orbit shift", "band_gap_eV": 2.42}, "bilayer": {"method": "HSE06 plus r²SCAN's spin–orbit shift", "band_gap_eV": 2.07}}, "structure_before_relaxing": {"lattice_angstrom": [[3.7301, 0.0, 0.0], [-1.865, 10.8974, 0.0], [0.0, 0.0, 25.92]], "symbols": ["Si", "As", "As", "Si", "Si", "Si", "As", "As", "As", "Si", "Si", "As", "Si", "As", "As", "Si", "Si", "Si", "As", "As", "As", "Si", "Si", "As"], "positions_angstrom": [[1.865, 0.592, 10.782], [0.0, 1.624, 11.927], [0.0, 9.126, 11.27], [1.865, 0.536, 8.378], [0.0, 3.627, 10.587], [1.865, 8.705, 9.78], [1.865, 10.03, 7.733], [1.865, 2.538, 7.037], [1.865, 5.03, 11.231], [0.0, 3.571, 8.182], [1.865, 6.355, 9.185], [0.0, 5.934, 7.694], [0.0, 4.754, 17.738], [1.865, 5.787, 18.883], [0.0, 2.391, 18.226], [0.0, 4.699, 15.333], [1.865, 7.789, 17.542], [1.865, 1.97, 16.735], [1.865, 3.295, 14.689], [0.0, 6.701, 13.993], [0.0, 9.193, 18.187], [1.865, 7.733, 15.138], [0.0, 10.517, 16.14], [1.865, 10.096, 14.65]], "layer": [0, 0, 0, 0, 0, 0, 0, 0, 0, 0, 0, 0, 1, 1, 1, 1, 1, 1, 1, 1, 1, 1, 1, 1]}, "structure": {"lattice_angstrom": [[3.6622, 0.0, 0.0], [-1.8311, 10.5876, 0.0], [0.0, 0.0, 25.92]], "symbols": ["Si", "As", "As", "Si", "Si", "Si", "As", "As", "As", "Si", "Si", "As", "Si", "As", "As", "Si", "Si", "Si", "As", "As", "As", "Si", "Si", "As"], "positions_angstrom": [[1.831, 0.576, 10.685], [0.0, 1.584, 11.814], [0.0, 8.848, 11.204], [1.831, 0.515, 8.351], [0.0, 3.54, 10.477], [1.831, 8.452, 9.721], [1.831, 9.731, 7.687], [1.831, 2.478, 7.016], [1.831, 4.907, 11.146], [0.0, 3.491, 8.143], [1.831, 6.197, 9.118], [0.0, 5.81, 7.633], [0.0, 4.597, 17.782], [1.831, 5.61, 18.909], [0.0, 2.279, 18.292], [0.0, 4.548, 15.448], [1.831, 7.573, 17.574], [1.831, 1.891, 16.807], [1.831, 3.182, 14.779], [0.0, 6.505, 14.111], [0.0, 8.944, 18.238], [1.831, 7.513, 15.24], [0.0, 10.224, 16.204], [1.831, 9.828, 14.721]], "layer": [0, 0, 0, 0, 0, 0, 0, 0, 0, 0, 0, 0, 1, 1, 1, 1, 1, 1, 1, 1, 1, 1, 1, 1]}, "run_times": ["r²SCAN+rVV10 relaxation of the lattice in the DFT code, 2 runs (24 atoms): 275 to 873 s each on 16 vCPUs (AMD EPYC, Intel Xeon).", "r²SCAN+rVV10 relaxation, 3 runs (12 to 24 atoms): 39 to 106 s each on 16 vCPUs (AMD EPYC, Intel Xeon).", "r²SCAN+rVV10 single points, 15 runs (24 atoms): 198 to 1,277 s each on 16 vCPUs (AMD EPYC, Intel Xeon).", "r²SCAN+rVV10 band edges, 4 runs (12 to 24 atoms): 16 to 87 s each on 16 vCPUs (AMD EPYC, Intel Xeon).", "r²SCAN spin–orbit band edges (12 atoms): 128 s on 16 vCPUs (AMD EPYC).", "HSE06 band edges, 2 runs (12 to 24 atoms): 114 to 3,631 s each on 16 vCPUs (AMD EPYC, Intel Xeon).", "r²SCAN spin–orbit band edges (24 atoms): 571 s on 60 vCPUs (AMD EPYC)."]}